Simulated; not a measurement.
{"formula": "Sc6Rh5Au", "space_group": "Cmmm", "property": "plasma frequency and Fermi velocity", "method": {"name": "r²SCAN", "program": "The DFT code and BoltzTraP2 26.3.1", "known_error": "In our tests on 28 metals, its plasma frequencies missed the measured ones by 13% in the median and were mostly too high, most of all in the magnets Fe and FeSn, at 1.7 and 2.6 times the measured."}, "notes": ["BoltzTraP2 interpolated the bands from 3210 irreducible k-points. The sums over the Fermi surface are at 300 K, without spin–orbit coupling. The plasma frequency is Drude's, unscreened. All electrons are taken to have one mean free path λ, which isn't calculated. Correlations that make electrons heavier are left out."], "values": {"plasma_frequency_eV": 4.85, "rms_fermi_velocity_1e5_m_per_s": 5.42, "resistivity_times_mean_free_path_1e-16_ohm_m2": 12.2, "lowest_plasma_frequency_eV": 4.33, "highest_plasma_frequency_eV": 5.19, "resistivity_times_mean_free_path_along_best_axis_1e-16_ohm_m2": 11.0, "resistivity_times_mean_free_path_along_worst_axis_1e-16_ohm_m2": 13.9}, "structure": {"cell": {"a": 4.598, "b": 13.789, "c": 6.443}, "sites": [["Sc", "4k", 0, 0, 0.2432], ["Sc", "8n", 0, 0.3303, 0.248], ["Rh", "2b", 0.5, 0, 0], ["Rh", "4i", 0, 0.1661, 0], ["Rh", "4j", 0, 0.1671, 0.5], ["Au", "2c", 0.5, 0, 0.5]], "relaxed_in": "r²SCAN", "starting_structure": "a calculated one from the Alexandria database"}, "ground_state": {"method": "r²SCAN", "program": "dft", "energy_above_hull_meV_per_atom": 35, "magnetic_order": "none"}, "notes_on_the_results": {"notes": ["The plasma frequency is 5.19 eV along a, 5.01 along b and 4.33 along c, with a root mean square of 4.85. On their own k-mesh, these sums have 0.52 states per eV and atom at the Fermi level.", "The resistivity times λ is 11.0 × 10⁻¹⁶ Ω m² along a, 12.1 along b and 13.9 along c, with a harmonic mean of 12.2."]}, "run_times": {"this_property": ["r²SCAN single point with band energies, 13 runs (12 atoms, 216 k-points): from 7 s (bands at 80 k-points) to 36 s (bands at 802 k-points) on 16 vCPUs (AMD EPYC), summing to 5.0 min.", "BoltzTraP2, band interpolation and Boltzmann transport, 4 runs (12 atoms): from 6 s (8 bands, 80 irreducible k-points) to 13 s (9 bands, 1,197 irreducible k-points) on 4 vCPUs (AMD EPYC), summing to 33 s.", "BoltzTraP2, band interpolation and Boltzmann transport (12 atoms, 9 bands, 3,210 irreducible k-points): 50 s on 32 vCPUs (AMD EPYC).", "Together these used 1.8 vCPU-hours."]}}